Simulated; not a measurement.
{"formula": "HfTi2Ni3PdAs4", "space_group": "Pm", "property": "electric field gradients and quadrupole couplings", "method": {"name": "r²SCAN", "program": "our DFT code", "known_error": "In our tests on 74 crystals, 83 quadrupole couplings of various elements lay typically 10% from the measured ones, and within 25% four times in five, though small ones can be far off."}, "notes": ["The gradients are for atoms at rest. Vzz is the tensor's principal value of largest size. A coupling is the size of eQVzz/h, for the isotope's tabulated quadrupole moment Q (Stone, IAEA, INDC(NDS)-0833, 2021). A site's number counts its element's sites in the structure's order.", "Spin–orbit coupling is left out, which can move the gradients at and beside Hf. In our tests it moved some heavy elements' by next to nothing, and Bi's in Bi₂Se₃ by over half."], "caution": "Some of these results are doubtful; see the notes after them.", "values": {"sites": {"Hf": {"Vzz_1e21_V_per_m2": -8.39, "asymmetry": 0.21, "isotope": "177Hf", "quadrupole_coupling_size_MHz": 684, "highest_NQR_line_MHz": 146}, "Ti1": {"Vzz_1e21_V_per_m2": -2.63, "asymmetry": 0.44, "isotope": "49Ti", "quadrupole_coupling_size_MHz": 15.7, "highest_NQR_line_MHz": 3.3}, "Ti2": {"Vzz_1e21_V_per_m2": -3.04, "asymmetry": 0.99, "isotope": "49Ti", "quadrupole_coupling_size_MHz": 18.2, "highest_NQR_line_MHz": 3.48}, "Ni1": {"Vzz_1e21_V_per_m2": -1.68, "asymmetry": 0.7, "isotope": "61Ni", "quadrupole_coupling_size_MHz": 6.57, "highest_NQR_line_MHz": 3.54}, "Ni2": {"Vzz_1e21_V_per_m2": 0.5, "asymmetry": 0.83, "isotope": "61Ni", "quadrupole_coupling_size_MHz": 1.96, "highest_NQR_line_MHz": 1.09}, "Ni3": {"Vzz_1e21_V_per_m2": 3.45, "asymmetry": 0.07, "isotope": "61Ni", "quadrupole_coupling_size_MHz": 13.5, "highest_NQR_line_MHz": 6.77}, "Pd": {"Vzz_1e21_V_per_m2": null}, "As1": {"Vzz_1e21_V_per_m2": -1.73, "asymmetry": 0.51, "Vzz_axis": "at 15° to its shortest bond (to Ni)", "isotope": "75As", "quadrupole_coupling_size_MHz": 13.0, "highest_NQR_line_MHz": 6.77}, "As2": {"Vzz_1e21_V_per_m2": -12.3, "asymmetry": 0.73, "Vzz_axis": "towards a neighbouring Ti", "isotope": "75As", "quadrupole_coupling_size_MHz": 92.6, "highest_NQR_line_MHz": 50.3}, "As3": {"Vzz_1e21_V_per_m2": 10.7, "asymmetry": 0.33, "Vzz_axis": "towards a neighbouring Pd", "isotope": "75As", "quadrupole_coupling_size_MHz": 80.6, "highest_NQR_line_MHz": 41.0}, "As4": {"Vzz_1e21_V_per_m2": 4.33, "asymmetry": 0.38, "Vzz_axis": "towards a neighbouring Ni", "isotope": "75As", "quadrupole_coupling_size_MHz": 32.5, "highest_NQR_line_MHz": 16.7}}}, "structure": {"cell": {"a": 6.325, "b": 3.744, "c": 7.161, "beta": 90.45}, "sites": [["Hf", "1a", 0, 0, 0], ["Ti", "1a", 0.4963, 0, 0.8598], ["Ti", "1b", 0.9304, 0.5, 0.379], ["Ni", "1a", 0.0793, 0, 0.6308], ["Ni", "1a", 0.6097, 0, 0.2467], ["Ni", "1b", 0.8335, 0.5, 0.7448], ["Pd", "1b", 0.3165, 0.5, 0.1266], ["As", "1a", 0.2219, 0, 0.3366], ["As", "1a", 0.7, 0, 0.5624], ["As", "1b", 0.2245, 0.5, 0.7763], ["As", "1b", 0.7072, 0.5, 0.0618]], "relaxed_in": "r²SCAN", "starting_structure": "a calculated one from the Open Quantum Materials Database"}, "ground_state": {"method": "r²SCAN", "program": "our DFT code", "energy_above_hull_meV_per_atom": 27, "magnetic_order": "none"}, "notes_on_the_results": {"notes": ["In 10²¹ V/m², Vzz comes out as +1.76 (asymmetry 0.43) at Pd. That isn't given as a value, since it's what is left of large parts that cancel, on which our codes have disagreed.", "By Löwdin's projections, As2's p orbital along the axis of Vzz holds 1.37 electrons, and the two across it 1.26 each on average; As3's p orbital along the axis of Vzz holds 1.22 electrons, and the two across it 1.33 each on average; As4's p orbital along the axis of Vzz holds 1.31 electrons, and the two across it 1.33 each on average. These counts move charge from anions to cations, so they compare only between sites with like neighbours, and to about 0.03 electron. In our tests an imbalance of under 0.2 electron followed the gradient poorly.", "The gradient at Ni1, Ni2 and Ni3 is less sure than the known error says. In our repeats of gradients over 0.3 × 10²¹ V/m² that passed our other checks, our DFT code's and VASP's sizes differed by over a quarter at 17 of 48 sites of Ni and 12 of 44 of Ir, against 4% of all others.", "At Hf, Ti1, Ti2, Ni1, Ni2 and Ni3, a coarser mesh of k-points may change the gradient by up to a quarter, or by 0.04 × 10²¹ V/m² where it is small.", "Where the asymmetry is near 1, Vzz's sign and axis say little."]}, "run_times": {"this_property": ["Our DFT code, r²SCAN single point with electric field gradients, 2 runs (11 atoms): 29 s (512 k-points) and 50 s (1,080 k-points) on 16 vCPUs (AMD EPYC).", "Our DFT code, r²SCAN single point (11 atoms, 512 k-points): 35 s on 16 vCPUs (AMD EPYC).", "Together these used 30 vCPU-minutes."]}}